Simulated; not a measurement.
{"material": "amorphous SiO₂/largely crystalline HfO₂ with an oxide layer of 75% Pm and 25% Mg", "family": "dipole layers between amorphous silica and largely crystalline hafnia", "design": {"dopant": "Pm", "codopant": "Mg", "share": 25}, "added_cations_1e14_per_cm2": {"Mg": 1.81, "Pm": 5.44}, "method": "Learned potentials made this structure. NEP89 quenched the two films, and PET-MAD relaxed them, and then, with every mass set to 25 u, melted the middle of the stack at 5000 K, held it at 3200 K for 4.5 ps, cooled it to 1400 K in 9 ps and then to 100 K, and relaxed it. r²SCAN in our DFT code at 500 eV (PAW, Γ point, dipole correction) then relaxed it for up to 12 steps, towards 0.12 eV/Å. Atoms tagged 0 stayed where the potentials put them, and those tagged 2 moved as one body. The undoped stacks' and crystalline oxides' values were calculated beforehand in our DFT code, with the same PAW files. A threshold shift is the vacuum step of a blank, which is the same stack with a layer of HfO₂, less this stack's. The learned potential is poor for open 4f shells, so it melted La in place of Pm, and only the DFT relaxation tells the two apart. There Pm is trivalent, with its 4f electrons held in the core, so their levels are left out of the gap.", "check_against_measurements": "This method missed its check: for six elements, differences between mean shifts were 0.32 V off, where 0.25 was allowed and predicting no change gives 0.44. That supports a large change's direction, and not its size. The other quantities are unchecked. No measured shift was compared for Pm.", "limits": "There is no silicon channel, gate metal or fixed charge, and the layer was put at the interface by hand. The potentials have no explicit long-range electrostatics. PET-MAD's energies favour large dipoles more than r²SCAN's do, so it probably exaggerates differences between layers. The slab's free faces can set its gap. The melt's height is fixed by an assumed volume for each oxide, which the added thickness mostly repeats.", "note": "This is one small glass. Its step scatters from glass to glass by 0.6 to 1.2 V, depending on the layer, so only the mean of many is a prediction. A state's shares are as our DFT code divides it among the atoms, and another division would give other shares.", "caution": "Some of these results are doubtful; see the notes after them.", "zero_of_the_shifts": "The blank only adds HfO₂ to HfO₂, which should shift nothing, yet its vacuum step lies 0.26 ± 0.05 V from that of the stack with no layer, for an unknown cause. So the zero of these shifts is unsure by about that much, and those from the blank were mostly more negative than the measured ones.", "threshold_shift_of_all_cells_V": {"mean": -0.619, "standard_error": 0.078, "cells": 128, "mean_from_the_stack_with_no_layer": -0.355}, "r2SCAN": {"vacuum_step_hafnia_less_silica_eV": -1.325, "slab_gap_eV": 3.817, "highest_filled_state_shares": {"O": 0.95, "Si": 0.0, "Hf": 0.04, "Pm": 0.01, "Mg": 0.0}, "lowest_empty_state_shares": {"O": 0.46, "Si": 0.0, "Hf": 0.54, "Pm": 0.0, "Mg": 0.0}, "threshold_shift_V": -0.598, "largest_force_left_eV_per_angstrom": 0.119, "dopants": {"Mg": {"effective_coordination_number": 4.37, "oxygen_bond_angstrom": 2.02, "share_of_its_oxygens_on_Si": 0.71, "share_of_its_oxygens_on_Hf": 0.29}, "Pm": {"effective_coordination_number": 5.26, "oxygen_bond_angstrom": 2.366, "share_of_its_oxygens_on_Si": 0.5, "share_of_its_oxygens_on_Hf": 0.62}}, "Si_O_Si_bridges": 41, "oxygens_on_one_Si": 14, "O_O_bonds": 0}, "structure_from_the_learned_potentials": {"cell_angstrom": [10.5, 10.5, 29.0], "elements": "O O O O O Si O Si O O O O Si O Si O Si O Si O O O O Si O Si Si Si O Si O O O Si O Si Si O Si Si O O Si O O Si O Si O O O O O O O Si Si O O O O Si O O O O O O Si O O Si O O O O Hf O Hf Hf Hf Hf O O O O O O O Hf O O O O O O Hf O Hf Hf O O O O O O Hf O O O O Hf O Hf O O O Hf O Hf O O O O Hf O O O O O Hf Hf Hf O O Hf Hf O O Hf O Hf Hf Hf O O Pm O O O Mg Pm Pm O O O O O Mg Pm O Pm Pm", "tags": "1110100010101001100111111110100100011111110100100011001110100000010000101121112222212122212111212212111121221121212122222211221222121111121121121111111111111111111", "positions_angstrom": [[4.112, 1.771, 10.432], [2.369, 7.898, 10.071], [3.528, 3.523, 12.316], [7.817, 4.798, 8.054], [9.262, 3.296, 11.893], [1.522, 1.25, 6.304], [5.402, 3.393, 7.798], [4.64, 0.647, 6.435], [7.183, 5.823, 12.712], [2.52, 8.545, 5.484], [4.133, 4.395, 9.878], [1.077, 5.396, 6.784], [4.49, 0.472, 9.527], [9.558, 6.74, 8.016], [8.636, 4.002, 6.898], [9.654, 0.986, 9.577], [1.651, 8.679, 11.321], [3.071, 0.876, 6.19], [10.462, 2.067, 8.657], [2.689, 9.486, 12.274], [0.371, 9.454, 10.736], [7.567, 6.579, 9.962], [5.618, 10.086, 10.297], [10.311, 3.958, 10.894], [8.232, 10.018, 10.976], [3.796, 4.635, 13.544], [6.729, 9.711, 11.403], [1.106, 8.886, 6.201], [6.015, 3.234, 11.46], [4.436, 5.568, 5.802], [0.708, 10.421, 5.741], [0.626, 2.97, 9.884], [4.964, 9.688, 5.801], [10.241, 6.297, 6.596], [1.336, 2.779, 5.698], [7.706, 6.831, 11.57], [4.505, 3.271, 11.003], [9.31, 7.064, 11.789], [6.112, 9.742, 14.216], [0.105, 6.338, 12.435], [4.233, 6.121, 13.099], [9.593, 4.982, 9.888], [2.011, 4.146, 6.33], [10.282, 6.012, 13.975], [1.316, 8.785, 7.828], [4.153, 4.334, 8.282], [5.684, 0.503, 15.139], [5.995, 3.208, 6.273], [0.04, 7.7, 5.818], [4.352, 5.691, 7.423], [0.737, 5.016, 11.744], [1.306, 7.454, 12.362], [7.597, 3.036, 6.168], [9.241, 5.176, 5.929], [3.076, 10.201, 9.387], [9.735, 0.103, 10.956], [0.07, 0.719, 14.034], [9.753, 3.099, 7.639], [0.426, 9.731, 14.676], [5.626, 4.54, 5.408], [3.855, 8.33, 7.723], [4.02, 8.399, 6.093], [4.667, 7.1, 5.357], [5.421, 1.825, 5.669], [1.115, 1.322, 7.849], [6.722, 8.134, 11.817], [2.792, 3.655, 7.684], [5.012, 0.698, 8.019], [2.661, 8.774, 8.745], [3.067, 4.83, 5.288], [9.403, 1.324, 15.006], [8.626, 5.834, 8.984], [0.426, 1.999, 18.383], [4.233, 2.734, 16.775], [2.165, 2.082, 23.71], [8.938, 8.794, 18.772], [5.254, 7.378, 17.529], [5.766, 6.366, 15.856], [7.414, 8.48, 23.283], [2.163, 5.894, 22.188], [0.414, 8.481, 23.286], [0.414, 3.229, 23.285], [7.415, 7.007, 21.895], [7.843, 1.131, 17.633], [0.414, 9.731, 21.701], [4.824, 8.774, 13.995], [0.415, 1.758, 21.896], [5.665, 7.335, 23.709], [0.415, 4.481, 21.703], [1.095, 5.853, 15.381], [9.162, 9.774, 23.657], [0.975, 8.223, 19.289], [9.105, 0.642, 20.109], [2.559, 3.274, 19.542], [9.163, 2.082, 23.709], [4.37, 5.482, 17.753], [3.915, 8.48, 23.286], [7.413, 1.757, 21.895], [6.992, 8.954, 19.504], [5.663, 5.893, 22.187], [6.58, 3.486, 18.404], [8.9, 3.412, 19.595], [2.189, 10.442, 19.921], [7.342, 8.82, 14.65], [2.164, 7.333, 23.712], [2.369, 7.469, 15.072], [5.663, 0.644, 22.185], [9.164, 7.333, 23.711], [0.361, 7.324, 16.672], [2.62, 6.352, 20.046], [3.912, 4.479, 21.704], [7.496, 5.129, 19.377], [7.414, 9.73, 21.699], [10.104, 6.764, 18.52], [3.912, 9.73, 21.702], [8.653, 5.497, 17.688], [2.162, 9.775, 23.66], [2.163, 0.644, 22.186], [0.414, 7.008, 21.896], [9.164, 0.645, 22.184], [5.664, 2.084, 23.71], [5.663, 4.525, 23.662], [6.869, 7.028, 18.686], [9.1, 6.111, 20.17], [7.414, 3.229, 23.286], [3.914, 1.757, 21.896], [1.456, 1.595, 14.121], [3.914, 7.006, 21.899], [7.412, 4.48, 21.702], [2.161, 4.524, 23.662], [7.565, 1.85, 19.415], [9.164, 5.894, 22.187], [5.505, 4.274, 16.304], [5.61, 5.426, 20.172], [5.009, 8.347, 19.607], [3.011, 8.512, 19.786], [3.76, 4.839, 19.561], [9.163, 4.523, 23.659], [2.979, 0.138, 15.866], [1.753, 9.017, 16.192], [5.664, 9.775, 23.659], [0.241, 10.139, 19.292], [0.552, 3.479, 19.713], [3.914, 3.229, 23.287], [0.505, 4.104, 16.129], [0.437, 10.101, 17.322], [9.001, 3.283, 16.865], [6.081, 0.476, 19.828], [10.08, 0.655, 12.452], [5.045, 3.941, 14.341], [5.971, 6.937, 13.934], [3.51, 0.759, 13.55], [8.706, 9.776, 16.333], [6.372, 9.217, 17.501], [0.676, 5.079, 18.659], [6.321, 0.042, 12.755], [7.248, 3.717, 15.579], [2.559, 4.646, 14.587], [3.232, 7.766, 13.365], [4.933, 0.562, 17.34], [3.359, 8.527, 17.702], [7.419, 3.43, 13.169], [1.916, 2.376, 16.523]]}, "structure_after_r2SCAN": {"cell_angstrom": [10.5, 10.5, 29.0], "elements": "O O O O O Si O Si O O O O Si O Si O Si O Si O O O O Si O Si Si Si O Si O O O Si O Si Si O Si Si O O Si O O Si O Si O O O O O O O Si Si O O O O Si O O O O O O Si O O Si O O O O Hf O Hf Hf Hf Hf O O O O O O O Hf O O O O O O Hf O Hf Hf O O O O O O Hf O O O O Hf O Hf O O O Hf O Hf O O O O Hf O O O O O Hf Hf Hf O O Hf Hf O O Hf O Hf Hf Hf O O Pm O O O Mg Pm Pm O O O O O Mg Pm O Pm Pm", "tags": "1110100010101001100111111110100100011111110100100011001110100000010000101121112222212122212111212212111121221121212122222211221222121111121121121111111111111111111", "positions_angstrom": [[4.213, 1.666, 10.497], [2.405, 7.932, 10.088], [3.575, 3.404, 12.296], [7.817, 4.798, 8.054], [9.454, 3.407, 12.028], [1.522, 1.25, 6.304], [5.402, 3.393, 7.798], [4.64, 0.647, 6.435], [7.298, 5.801, 12.624], [2.52, 8.545, 5.484], [4.147, 4.326, 9.881], [1.077, 5.396, 6.784], [4.509, 0.404, 9.51], [9.558, 6.74, 8.016], [8.636, 4.002, 6.898], [9.612, 1.002, 9.542], [1.736, 8.793, 11.321], [3.071, 0.876, 6.19], [10.462, 2.067, 8.657], [2.832, 9.569, 12.242], [0.448, 9.566, 10.744], [7.575, 6.628, 9.914], [5.622, 9.91, 10.145], [10.389, 4.009, 10.898], [8.218, 9.967, 10.893], [3.831, 4.581, 13.482], [6.708, 9.648, 11.306], [1.106, 8.886, 6.201], [6.092, 3.209, 11.425], [4.436, 5.568, 5.802], [0.708, 10.421, 5.741], [0.636, 2.971, 9.879], [4.964, 9.688, 5.801], [10.241, 6.297, 6.596], [1.336, 2.779, 5.698], [7.788, 6.857, 11.511], [4.584, 3.205, 10.984], [9.386, 7.138, 11.675], [6.137, 9.769, 14.102], [0.202, 6.437, 12.318], [4.21, 6.055, 12.958], [9.514, 4.931, 9.914], [2.011, 4.146, 6.33], [10.376, 6.076, 13.837], [1.316, 8.785, 7.828], [4.153, 4.334, 8.282], [5.492, 0.534, 14.905], [5.995, 3.208, 6.273], [0.04, 7.7, 5.818], [4.352, 5.691, 7.423], [0.861, 5.162, 11.559], [1.373, 7.579, 12.351], [7.597, 3.036, 6.168], [9.241, 5.176, 5.929], [3.052, 10.224, 9.354], [9.703, 0.11, 10.911], [0.104, 0.812, 13.892], [9.753, 3.099, 7.639], [0.441, 9.808, 14.505], [5.626, 4.54, 5.408], [3.855, 8.33, 7.723], [4.02, 8.399, 6.093], [4.667, 7.1, 5.357], [5.421, 1.825, 5.669], [1.115, 1.322, 7.849], [6.757, 8.099, 11.809], [2.792, 3.655, 7.684], [5.012, 0.698, 8.019], [2.661, 8.774, 8.745], [3.067, 4.83, 5.288], [9.561, 1.451, 14.968], [8.626, 5.834, 8.984], [0.491, 2.287, 17.911], [4.222, 2.719, 16.646], [2.177, 2.116, 23.447], [8.962, 8.806, 18.529], [5.315, 7.401, 17.217], [5.922, 6.286, 15.677], [7.427, 8.514, 23.02], [2.175, 5.928, 21.924], [0.426, 8.515, 23.022], [0.427, 3.264, 23.022], [7.427, 7.041, 21.632], [7.933, 1.211, 17.393], [0.426, 9.766, 21.437], [5.033, 8.572, 14.038], [0.427, 1.792, 21.632], [5.678, 7.369, 23.446], [0.427, 4.515, 21.439], [1.116, 5.897, 15.29], [9.174, 9.808, 23.393], [1.021, 8.188, 19.07], [9.137, 0.69, 19.839], [2.553, 3.336, 19.43], [9.175, 2.116, 23.446], [4.378, 5.548, 17.5], [3.927, 8.514, 23.023], [7.425, 1.791, 21.632], [6.968, 9.015, 19.225], [5.676, 5.927, 21.924], [6.597, 3.55, 18.116], [8.913, 3.453, 19.289], [2.202, 10.456, 19.681], [7.569, 9.22, 14.496], [2.176, 7.367, 23.448], [2.46, 7.483, 15.0], [5.675, 0.678, 21.921], [9.176, 7.367, 23.447], [0.308, 7.443, 16.42], [2.669, 6.379, 19.79], [3.924, 4.514, 21.441], [7.518, 5.178, 19.107], [7.426, 9.765, 21.436], [10.064, 6.832, 18.237], [3.924, 9.764, 21.438], [8.679, 5.517, 17.431], [2.174, 9.809, 23.396], [2.176, 0.679, 21.922], [0.427, 7.042, 21.633], [9.176, 0.679, 21.921], [5.676, 2.118, 23.446], [5.676, 4.559, 23.398], [6.899, 7.066, 18.38], [9.123, 6.14, 19.908], [7.426, 3.263, 23.022], [3.926, 1.792, 21.633], [1.508, 1.658, 13.852], [3.926, 7.04, 21.636], [7.424, 4.514, 21.439], [2.173, 4.558, 23.399], [7.58, 1.889, 19.149], [9.176, 5.928, 21.923], [5.595, 4.202, 16.198], [5.632, 5.463, 19.909], [5.063, 8.336, 19.392], [3.068, 8.539, 19.544], [3.786, 4.869, 19.303], [9.176, 4.557, 23.395], [2.923, 0.244, 15.64], [1.74, 9.101, 15.973], [5.677, 9.809, 23.395], [0.255, 10.046, 19.138], [0.584, 3.611, 19.368], [3.926, 3.263, 23.023], [0.426, 4.137, 15.793], [0.494, 10.153, 17.186], [9.064, 3.308, 16.68], [6.076, 0.527, 19.548], [9.944, 0.726, 12.386], [5.122, 3.927, 14.213], [5.953, 6.773, 13.765], [3.594, 0.916, 13.373], [8.809, 9.96, 16.202], [6.378, 9.304, 17.251], [0.769, 5.211, 18.308], [6.149, -0.002, 12.581], [7.307, 3.629, 15.372], [2.634, 4.589, 14.572], [3.342, 7.785, 13.313], [4.775, 0.493, 17.073], [3.434, 8.698, 17.483], [7.511, 3.54, 13.089], [1.928, 2.506, 16.121]]}, "notes_on_the_results": {"known_limit": "Where our DFT code holds a lanthanide's 4f shell in the core, it uses pslibrary's PAW files with an added f projector. That projector was set by agreement with VASP, so a repeat in VASP isn't wholly independent. "}, "run_times": ["melt and quench of 2 cells with the learned potential PET-MAD, 64 runs (163 atoms): 2,687 to 6,973 s each on 4 vCPUs (AMD EPYC, Intel Xeon).", "r²SCAN relaxation in our DFT code, 128 runs (163 atoms): 160 to 1,145 s each on 16 vCPUs (AMD EPYC, Intel Xeon).", "HSE06 single point in our DFT code, 4 runs (163 atoms): 549 to 961 s each on 16 vCPUs (AMD EPYC, Intel Xeon)."]}